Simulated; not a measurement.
{"formula": "Ti2Ta3B6", "space_group": "Cmmm", "property": "optical response and colour of a metal", "method": {"name": "r²SCAN", "program": "dft", "known_error": "In our tests on 21 metals, its reflectance near 633 nm missed the measured one by 4 percentage points in the median, but by 19 to 28 in copper, TiN and AuAl₂, and in an earlier test by 38 in VN."}, "notes": ["The spectrum is that of independent particles, without local fields or spin–orbit coupling. The free electrons' damping isn't calculated, but taken as 0.1 eV. The transitions between bands are smeared by 0.1 eV, and their lifetimes, which would smooth peaks and dips, are left out.", "A reflectance is a flat surface's at normal incidence, and the colour is that of its mirror reflection in daylight. They and ε are means over polarisations. The film is free-standing and has that mean ε, and the sunlight is AM1.5G. The sphere is far smaller than the wavelength, and a value for a range is a mean over photon energy.", "The lowest plasmon is taken as the first energy at which ε₁ rises through zero with an ε₂ under 2, or under 5 if that zero is sharp. The strongest peak of energy loss can lie far higher. Over 8 eV ε₁ often grazes zero, so the plasmon can be many eV wide, and another zero could have counted. Its energy hasn't been tested against measurement."], "values": {"unscreened_plasma_energy_of_free_electrons_eV": 3.65, "least_unscreened_plasma_energy_over_polarisations_eV": 2.95, "polarisation_of_plasmon_and_onset": "along a", "lowest_plasmon_eV": 22.85, "interband_onset_eV": null, "reflectance_percent": {"450 nm": 49, "550 nm": 51, "633 nm": 55, "650 nm": 55}, "permittivity_at_633_nm": {"ε1": 1.8, "ε2": 23}, "interband_ε2": {"0.5 eV": 50, "0.75 eV": 43, "1 eV": 36, "1.25 eV": 30, "1.5 eV": 29, "2 eV": 22, "3 eV": 16, "5 eV": 11}, "colour_CIELAB": {"L*": 77, "a*": 2, "b*": 3, "C*": 3}, "sunlight_absorbed_by_an_opaque_piece_percent": 44, "daylight_through_a_10_nm_film_percent": 22, "width_of_hyperbolic_range_eV": 0.0, "absorption_of_a_small_sphere_in_water_um2_per_um3": {"400 to 700 nm": 13, "700 to 1350 nm": 4.4}, "mean_interband_ε2_from_800_to_2500_nm": 37}, "structure": {"cell": {"a": 3.1, "b": 22.484, "c": 3.272}, "sites": [["Ti", "4i", 0, 0.3043, 0], ["Ta", "2c", 0.5, 0, 0.5], ["Ta", "4j", 0, 0.116, 0.5], ["B", "4i", 0, 0.0403, 0], ["B", "4i", 0, 0.4165, 0], ["B", "4j", 0, 0.2282, 0.5]], "relaxed_in": "r²SCAN", "starting_structure": "a calculated one from the Open Quantum Materials Database"}, "ground_state": {"method": "r²SCAN", "program": "dft", "energy_above_hull_meV_per_atom": 64, "magnetic_order": "none"}, "notes_on_the_results": {"notes": ["The free electrons' plasma energy is 3.65 eV (4.4 along a, 3.0 along b and 3.4 along c). The plasmon is given for light polarised along a, where the crystal conducts best. That polarisation's ε₁ first rises through zero at 1.02 eV, but with an ε₂ of 31 that is too damped to count as a plasmon. The lowest zero that is sharp, or has little loss, is the plasmon at 22.85 eV.", "For light polarised along a, the ε₂ of the transitions between bands is already over 1 at 0.3 eV, the lowest energy that is looked at, so no onset is given. A clear window, in which it stays under 1 just above the plasmon, is looked for only where the plasmon lies under 5 eV.", "At 633 nm, depending on the polarisation, it reflects 54% along a, 58% along b and 53% along c, a contrast of 4 points by the unrounded values.", "The absorption of a small sphere of it in water has no strong, clear peak between 0.5 and 5 eV, but rises to 44 μm² per μm³ by 5 eV. The sphere's plasmon needs ε₁ near −3.5 and a small ε₂.", "From 4.72 eV to 6.33 eV, ε₁ is negative for one polarisation and positive for another, and that is the widest of several such stretches. But to count as hyperbolic it has to be larger in size than ε₂ in both, and no such range is 0.05 eV wide. Within that stretch it comes nearest at 6.17 eV, where ε is 0.54 + 8.1i along a, 0.81 + 8.1i along b and −0.82 + 8.2i along c.", "The remaining notes are on the crystal's structure and ground state.", "Another structure of this formula, one from OQMD in space group Cmmm too but with its atoms arranged differently, lies 38 meV per atom below the crystal."]}, "run_times": {"this_property": ["r²SCAN single point with independent-particle optics (11 atoms, 630 k-points, 315-point k-mesh for the optics, 106 bands, k·p interpolation between the k-points): 78 s on 4 vCPUs (AMD EPYC)."]}}